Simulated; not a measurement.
{"formula": "Ag2GaBS4", "space_group": "I-4", "property": "surface energy and band edges", "of": {"face": "(1 1 0)", "terminations": ["S, with AgGa at 0.38 Å beneath it as cut", "S, with AgB at 0.14 Å beneath it as cut"]}, "method": {"name": "r²SCAN on a slab, with HSE06 for the band edges that are marked so", "program": "dft", "known_error": "In our tests on ten faces, ionisation energies were on average 0.4 eV off in HSE06 and 0.8 in r²SCAN, and up to 1.1 and 1.7 too low (MgO), and seven faces' affinities 0.3 and 0.4 eV off on average, and up to 0.9 and 1.2; the surface energy is untested."}, "notes": ["The cut breaks 5.3 Ag–S (2.52 to 2.60 Å), 2.6 B–S (1.94 Å) and 2.6 Ga–S (2.29 Å) bonds per nm², for the two new faces together.", "The slab's two sides differ, so its energy and stress are their means, and any pair of numbers is in the order of the terminations.", "The slab is bare and stoichiometric. A learned potential (PET-OMat) chose its cut and starting positions, from which r²SCAN relaxed it, with its middle held. A reconstruction may have been missed.", "The remaining notes are on the crystal's structure and ground state.", "r²SCAN puts Cu's and Ag's filled d levels too high, so such a compound's gap is typically 0.6 to 1.1 eV too narrow, and can close."], "values": {"mean_surface_energy_J_per_m2": 0.38, "ionisation_energy_eV": [5.9, 5.97], "electron_affinity_eV": [3.78, 3.86], "ionisation_energy_hse06_eV": [6.36, 6.44], "electron_affinity_hse06_eV": [3.54, 3.62], "mean_tensile_surface_stress_averaged_over_directions_N_per_m": 0.8, "outer_atoms_move_out_from_slab_middle_A": [{"S": 0.31}, {"S": 0.32}]}, "structure": {"cell": {"a": 5.611, "c": 9.543}, "sites": [["Ag", "2a", 0, 0, 0], ["Ag", "2c", 0, 0.5, 0.25], ["Ga", "2b", 0, 0, 0.5], ["B", "2d", 0, 0.5, 0.75], ["S", "8g", 0.1853, 0.2802, 0.637]], "relaxed_in": "r²SCAN", "starting_structure": "a calculated one from the Alexandria database", "slab": {"atoms": 40, "thickness_A": 19.8, "surface_cell": {"a": 6.21, "b": 6.21, "gamma": 100.5}}}, "ground_state": {"method": "r²SCAN", "program": "dft", "energy_above_hull_meV_per_atom": 20, "magnetic_order": "none"}, "run_times": {"this_property": ["The learned potential PET-OMat, first guess at the structure, which DFT may not use (8 atoms): 8 s on 4 vCPUs (AMD EPYC).", "The learned potential PET-OMat, screening and relaxations of candidate slabs, 3 runs (at most 128 atoms): from 1.7 min (1 face) to 8.5 min (13 faces) on 16 vCPUs (AMD EPYC), summing to 12 min.", "r²SCAN single point, 12 runs: from 13 s (24 atoms, 16 k-points, cell with vacuum) to 9.7 min (144 atoms, 20 k-points, cell with vacuum) on 16 vCPUs (AMD EPYC), summing to 19 min.", "r²SCAN single point, 7 runs: from 11 s (8 atoms, 112 k-points) to 58 s (24 atoms, 16 k-points, cell with vacuum) on 4 vCPUs, summing to 2.5 min.", "r²SCAN relaxation in a fixed cell, 6 runs (cell with vacuum): from 11 s (24 atoms, 9 k-points, 5 steps) to 66 s (72 atoms, 6 k-points, 6 steps) on 16 vCPUs (AMD EPYC), summing to 3.1 min.", "r²SCAN single point with band energies, 3 runs (cell with vacuum): from 56 s (40 atoms, 16 k-points, bands at 29 k-points) to 2.3 min (72 atoms, 8 k-points, bands at 22 k-points) on 16 vCPUs (AMD EPYC), summing to 4.2 min.", "r²SCAN single point with band energies (8 atoms, 4×4×4 k-mesh, bands at 1 k-point): 7 s on 4 vCPUs (AMD EPYC).", "HSE06 single point with band energies (8 atoms, 4×4×4 k-mesh, bands at 1 k-point): 45 s on 16 vCPUs (Intel Xeon).", "HSE06 single point, 3 runs (cell with vacuum): from 2.6 min (24 atoms, 4 k-points) to 7.4 min (48 atoms, 3 k-points) on 16 vCPUs (AMD EPYC), summing to 15 min.", "Together these used 15 vCPU-hours.", "These runs were for 4 cuts of its faces together."]}}